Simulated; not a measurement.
{"formula": "Na2Li2B2O5", "space_group": "Cmcm", "property": "phonon spectrum", "method": {"name": "harmonic phonons by finite displacements in r²SCAN", "program": "The DFT code for the forces and phonopy 4.13 for the interpolation, with our own scripts for the force constants and sums", "known_error": "In our tests of r²SCAN on insulators without moments, the highest optical frequency at Γ, without any longitudinal shift, was typically 1.3% from the measured one (91 crystals) and the entropy at 298 K 1.2% (62), with nine in ten within about 6 and 4%, but one soft polar mode was 30% too low."}, "notes": ["The force constants are from frozen waves at 6 distinct wavevectors, on a superlattice that is at least 6 Å across.", "The LO–TO splitting is from Born charges and ε∞ found by perturbation theory with r²SCAN.", "The optical frequencies at Γ are without the shift of the longitudinal modes.", "The sums over the modes are given whether or not the crystal survives to each temperature, and leave out anharmonicity and thermal expansion.", "An instability between the calculated wavevectors could be missed, as could a weak one to a uniform strain.", "The Debye temperature is that of a Debye spectrum with the same mean frequency, and can lie far from the usual one, which rests on the sound waves.", "The dispersion's lines are in the reciprocal axes of the conventional cell, and run from Γ up to the wave that doubles the primitive cell. A point with * is interpolated, which is least sure for the lowest branches, and can make a real mode imaginary. At ζ = 0 the longitudinal modes have their shift for that direction. On a superlattice under 10 Å across, a low mode with * can be off by half or more, as one was in our test of HfVGe. Here the interpolation may well make the lowest modes too soft.", "Wavevectors q are in the reciprocal axes of the conventional cell. After ≡ comes the shortest equivalent one.", "The remaining notes are on the crystal's structure and ground state.", "The gap in r²SCAN is typically 20 to 30% too narrow, by our tests."], "caution": "Some of these results are doubtful; see the notes after them.", "values": {"has_imaginary_modes": null, "highest_frequency_cm-1": 1509, "optical_frequencies_at_gamma_cm-1": [43, 44, 70, 90, 95, 100, 118, 140, 145, 148, 150, 160, 166, 193, 201, 210, 221, 222, 223, 224, 230, 230, 231, 232, 276, 278, 297, 361, 407, 420, 425, 435, 436, 451, 457, 457, 470, 471, 522, 527, 565, 566, 571, 620, 641, 680, 682, 726, 727, 728, 729, 827, 833, 1006, 1016, 1189, 1293, 1294, 1338, 1350, 1358, 1381, 1384], "highest_longitudinal_frequency_at_gamma_cm-1": 1508, "frequencies_at_zone_boundary_cm-1": {"q = (1, 0, 0) ≡ (0, 1, 0)": [24, 37, 65, 78, 87, 106, 115, 129, 145, 154, 163, 164, 170, 172, 176, 189, 213, 217, 219, 221, 223, 223, 227, 228, 233, 236, 254, 255, 255, 297, 358, 391, 423, 426, 434, 435, 440, 457, 458, 465, 481, 487, 519, 533, 546, 552, 644, 673, 678, 684, 726, 727, 728, 728, 841, 853, 1007, 1013, 1190, 1191, 1275, 1291, 1373, 1435, 1448, 1509], "q = (1, 0, 1/2) ≡ (0, 1, 1/2)": [31, 31, 70, 70, 100, 100, 124, 124, 145, 145, 153, 153, 180, 180, 184, 184, 204, 204, 219, 219, 222, 222, 233, 233, 237, 237, 264, 264, 279, 279, 362, 362, 427, 427, 435, 435, 458, 458, 459, 459, 490, 490, 507, 507, 562, 562, 656, 656, 682, 682, 726, 726, 728, 728, 846, 846, 1010, 1010, 1190, 1190, 1283, 1283, 1393, 1393, 1489, 1489], "q = (0, 0, 1/2)": [38, 38, 45, 45, 54, 54, 111, 111, 121, 121, 129, 129, 147, 147, 149, 149, 183, 183, 223, 223, 224, 224, 225, 225, 231, 231, 260, 260, 292, 292, 407, 407, 425, 425, 435, 435, 451, 451, 457, 457, 524, 524, 545, 545, 571, 571, 638, 638, 681, 681, 727, 727, 728, 728, 830, 830, 1016, 1016, 1293, 1293, 1338, 1338, 1359, 1359, 1383, 1383], "q = (1/2, 1/2, 0)": [116, 123, 124, 133, 151, 152, 157, 169, 182, 184, 186, 193, 201, 206, 212, 214, 215, 226, 228, 239, 262, 274, 275, 280, 284, 299, 306, 309, 315, 320, 378, 378, 392, 394, 439, 444, 446, 453, 478, 478, 496, 514, 527, 531, 543, 556, 617, 632, 666, 670, 770, 770, 778, 778, 822, 824, 1007, 1008, 1160, 1174, 1236, 1238, 1329, 1345, 1355, 1372], "q = (1/2, 1/2, 1/2)": [118, 118, 128, 128, 156, 156, 168, 168, 180, 180, 191, 191, 199, 199, 209, 209, 221, 221, 238, 238, 269, 269, 275, 275, 292, 292, 306, 306, 320, 320, 376, 376, 395, 395, 440, 440, 451, 451, 481, 481, 497, 497, 534, 534, 549, 549, 624, 624, 668, 668, 770, 770, 778, 778, 823, 823, 1008, 1008, 1167, 1167, 1237, 1237, 1335, 1335, 1366, 1366]}, "dispersion_cm-1": {"(ζ, 0, 0)": {"ζ = 0": [0, 0, 0, 43, 44, 70, 90, 95, 100, 118, 141, 145, 148, 150, 160, 173, 193, 201, 210, 221, 222, 223, 224, 229, 230, 232, 271, 276, 278, 297, 361, 407, 420, 425, 435, 451, 457, 457, 470, 471, 510, 522, 527, 565, 566, 571, 620, 641, 680, 682, 726, 727, 728, 773, 827, 833, 1006, 1016, 1189, 1293, 1294, 1338, 1350, 1358, 1381, 1384], "ζ = 1/2*": [121, 129, 133, 141, 149, 157, 159, 172, 177, 184, 185, 189, 192, 204, 211, 214, 218, 222, 229, 239, 264, 268, 271, 277, 288, 293, 307, 311, 315, 322, 375, 383, 389, 396, 440, 444, 448, 454, 475, 483, 490, 516, 526, 533, 540, 557, 617, 632, 666, 670, 770, 770, 778, 778, 822, 824, 1007, 1009, 1159, 1175, 1236, 1238, 1329, 1345, 1355, 1371], "ζ = 1": [24, 37, 65, 78, 87, 106, 115, 129, 145, 154, 163, 164, 170, 172, 176, 189, 213, 217, 219, 221, 223, 223, 227, 228, 233, 236, 254, 255, 255, 297, 358, 391, 423, 426, 434, 435, 440, 457, 458, 465, 481, 487, 519, 533, 546, 552, 644, 673, 678, 684, 726, 727, 728, 728, 841, 853, 1007, 1013, 1190, 1191, 1275, 1291, 1373, 1435, 1448, 1509]}, "(0, ζ, 0)": {"ζ = 0": [0, 0, 0, 43, 44, 70, 90, 95, 100, 118, 140, 145, 150, 160, 166, 167, 193, 201, 211, 221, 222, 223, 224, 230, 231, 232, 259, 276, 278, 300, 361, 407, 420, 425, 435, 436, 451, 457, 457, 470, 471, 527, 562, 566, 571, 596, 620, 641, 680, 694, 726, 727, 728, 729, 828, 833, 1006, 1016, 1189, 1293, 1294, 1338, 1350, 1358, 1381, 1508], "ζ = 1/2*": [7, 40, 52, 73, 76, 91, 129, 131, 132, 134, 139, 156, 165, 165, 172, 173, 192, 194, 198, 222, 223, 223, 226, 230, 234, 235, 240, 262, 283, 300, 371, 376, 421, 429, 435, 435, 457, 457, 457, 460, 486, 503, 530, 547, 565, 579, 633, 660, 679, 689, 726, 727, 728, 728, 833, 844, 1006, 1014, 1184, 1250, 1275, 1292, 1359, 1419, 1422, 1509], "ζ = 1": [24, 37, 65, 78, 87, 106, 115, 129, 145, 154, 163, 164, 170, 172, 176, 189, 213, 217, 219, 221, 223, 223, 227, 228, 233, 236, 254, 255, 255, 297, 358, 391, 423, 426, 434, 435, 440, 457, 458, 465, 481, 487, 519, 533, 546, 552, 644, 673, 678, 684, 726, 727, 728, 728, 841, 853, 1007, 1013, 1190, 1191, 1275, 1291, 1373, 1435, 1448, 1509]}, "(0, 0, ζ)": {"ζ = 0": [0, 0, 0, 43, 44, 70, 95, 96, 100, 118, 140, 145, 148, 150, 160, 166, 193, 201, 210, 221, 222, 223, 224, 229, 231, 232, 254, 276, 278, 297, 361, 420, 425, 435, 436, 444, 451, 457, 457, 471, 512, 522, 527, 565, 566, 573, 638, 641, 680, 682, 726, 727, 728, 729, 827, 833, 1015, 1016, 1293, 1294, 1338, 1338, 1358, 1360, 1381, 1384], "ζ = 1/4*": [19, 26, 43, 44, 59, 62, 82, 105, 105, 122, 134, 146, 148, 149, 154, 174, 174, 190, 219, 222, 223, 223, 224, 228, 231, 232, 255, 268, 283, 298, 376, 421, 423, 435, 436, 440, 451, 456, 457, 457, 522, 526, 526, 558, 569, 573, 638, 640, 680, 682, 726, 727, 728, 729, 828, 832, 1015, 1016, 1293, 1293, 1338, 1338, 1358, 1360, 1382, 1384], "ζ = 1/2": [38, 38, 45, 45, 54, 54, 111, 111, 121, 121, 129, 129, 147, 147, 149, 149, 183, 183, 223, 223, 224, 224, 225, 225, 231, 231, 260, 260, 292, 292, 407, 407, 425, 425, 435, 435, 451, 451, 457, 457, 524, 524, 545, 545, 571, 571, 638, 638, 681, 681, 727, 727, 728, 728, 830, 830, 1016, 1016, 1293, 1293, 1338, 1338, 1359, 1359, 1383, 1383]}}, "density_of_states": {"bin_width_cm-1": 100, "percent_of_modes": [3, 19, 21, 6, 13, 7, 6, 6, 3, 0, 3, 2, 4, 5, 1, 0]}, "mean_frequency_cm-1": 502, "mean_frequency_by_element_cm-1": {"Na": 193, "Li": 453, "B": 906, "O": 483}, "debye_temperature_of_the_mean_frequency_K": 962, "widest_gap_cm-1": 152, "branch_groups": [{"branches": 30, "range_cm-1": [0, 326], "kinetic_energy_percent": {"O": 51, "Na": 39}}, {"branches": 16, "range_cm-1": [354, 596], "kinetic_energy_percent": {"Li": 66, "O": 29}}, {"branches": 4, "range_cm-1": [615, 694], "kinetic_energy_percent": {"O": 80, "B": 12}}, {"branches": 4, "range_cm-1": [726, 779], "kinetic_energy_percent": {"B": 80, "O": 20}}, {"branches": 2, "range_cm-1": [822, 853], "kinetic_energy_percent": {"O": 81, "B": 16}}, {"branches": 2, "range_cm-1": [1005, 1016], "kinetic_energy_percent": {"O": 96}}, {"branches": 8, "range_cm-1": [1159, 1509], "kinetic_energy_percent": {"B": 69, "O": 31}}], "zero_point_energy_meV_per_atom": 93.3, "vibrational_free_energy_meV_per_atom": {"50 K": 93, "100 K": 92, "200 K": 85, "298 K": 71, "600 K": -1, "1000 K": -149}, "vibrational_entropy_J_per_K_mol_atoms": {"50 K": 0.8, "100 K": 3.7, "200 K": 10.3, "298 K": 16.1, "600 K": 29.4, "1000 K": 40.9}, "isochoric_heat_capacity_J_per_K_mol_atoms": {"50 K": 2.1, "100 K": 6.6, "200 K": 12.7, "298 K": 16.3, "600 K": 21.4, "1000 K": 23.4}, "isochoric_specific_heat_at_298_K_J_per_g_K": 1.11, "mean_on_site_force_constant_N_per_m": {"Na": 58, "Li": 89, "B": 635, "O": 339}, "rms_displacement_along_one_axis_at_298_K_Å": null, "rms_displacement_along_one_axis_at_0_K_Å": null, "rms_displacement_by_axis_at_298_K_Å": null}, "structure": {"cell": {"a": 3.275, "b": 9.978, "c": 13.365}, "sites": [["Na", "4a", 0, 0, 0], ["Na", "4c", 0, 0.1235, 0.25], ["Li", "8f", 0, 0.2899, 0.5688], ["B", "8f", 0, 0.4105, 0.1523], ["O", "4c", 0, 0.3552, 0.25], ["O", "8f", 0, 0.3179, 0.0764], ["O", "8f", 0, 0.4561, 0.6355]], "relaxed_in": "r²SCAN", "starting_structure": "a measured one from the Crystallography Open Database"}, "ground_state": {"method": "r²SCAN", "program": "dft", "energy_above_hull_meV_per_atom": 0, "magnetic_order": "none"}, "notes_on_the_results": {"notes": ["No mode is imaginary at the wavevectors that were calculated. Between them the interpolation dips to 6i cm⁻¹ in a few modes, which is probably its own error. Calculated directly at q = (0, 1/3, 0), where it gave 6i, the lowest mode is 14 cm⁻¹.", "The zone's boundary is listed only where a wave doubles the cell. The softest mode there has 85% of its kinetic energy on O, and moves the atoms mostly along a. O moves furthest.", "The displacements are unsettled and may be far off, and the sums at 50 to 200 K are less sure than the rest, since they rest on the longest waves, which the interpolation makes too soft.", "A mode at Γ or on the zone's boundary is too soft, beside the calculation's noise, to be sure of its frequency or that it's real."]}, "run_times": {"this_property": ["r²SCAN single point, 25 runs (22 atoms, 64 k-points): 20 to 32 s each on 4 vCPUs (AMD EPYC), summing to 9.6 min.", "r²SCAN single point, 82 runs: from 7 s (44 atoms, 32 k-points) to 54 s (132 atoms, 12 k-points) on 16 vCPUs (AMD EPYC), summing to 25 min.", "r²SCAN DFPT permittivity and Born charges with their ground state (22 atoms, 48 k-points, further k-points of its own for the field's response): 13 s on 16 vCPUs (AMD EPYC).", "phonopy, phonon spectrum and thermal properties from given force constants (22 atoms): 24 s on 4 vCPUs (Intel Xeon).", "phonopy, phonon density of states from given force constants (22 atoms): 9 s on 4 vCPUs (Intel Xeon).", "phonopy, phonon dispersion from given force constants (22 atoms): 2 s on 4 vCPUs (Intel Xeon).", "Together these used 7.3 vCPU-hours."]}}